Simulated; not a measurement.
{"formula": "MnPt3O8", "space_group": "R-3m", "property": "phonon spectrum", "method": {"name": "harmonic phonons by finite displacements in r²SCAN+rVV10", "program": "The DFT code for the forces and phonopy 4.13 for the interpolation, with our own scripts for the force constants and sums", "known_error": "In our tests of r²SCAN on magnetic insulators, mostly with a U, the highest optical frequency at Γ, without any longitudinal shift, was typically 1% from the measured one and at worst 35% (17 crystals), and the entropy, which lacks the spins' part, up to 22% too low (4)."}, "notes": ["The force constants are from frozen waves at 6 distinct wavevectors, on a superlattice that is at least 11 Å across.", "Its magnetic state has less symmetry than its space group, as has any distortion that comes with it, which can split modes, and where it makes two kinds of one named point, the softer is listed.", "The LO–TO splitting is from Born charges and ε∞ found by perturbation theory with PBEsol+U, on the crystal as relaxed in PBEsol+U, with a U of 3.9 eV on Mn, so the longitudinal modes and the highest frequency are less sure than the rest.", "The optical frequencies at Γ are without the shift of the longitudinal modes.", "The sums over the modes are given whether or not the crystal survives to each temperature, and leave out anharmonicity, thermal expansion and the spins' part.", "An instability between the calculated wavevectors could be missed, as could a weak one to a uniform strain.", "The Debye temperature is that of a Debye spectrum with the same mean frequency, and can lie far from the usual one, which rests on the sound waves.", "A negative frequency is an imaginary one.", "Wavevectors q are in the reciprocal axes of the conventional cell.", "The values leave out spin–orbit coupling.", "The remaining notes are on the crystal's structure and ground state.", "A non-collinear magnetic order, of which none was calculated, may be lower.", "Without a U, the gap in r²SCAN+rVV10 of a compound with moments on an open d shell can be several times too narrow.", "r²SCAN+rVV10 can choose the wrong magnetic order, or give one to a crystal that really has none."], "caution": "Some of these results are doubtful; see the notes after them.", "values": {"has_imaginary_modes": false, "highest_frequency_cm-1": 648, "optical_frequencies_at_gamma_cm-1": [138, 138, 180, 196, 219, 219, 292, 342, 343, 411, 411, 461, 464, 493, 494, 517, 517, 526, 526, 531, 534, 540, 567, 568, 568, 572, 574, 575, 583, 583, 608, 609, 621], "highest_longitudinal_frequency_at_gamma_cm-1": 633, "frequencies_at_zone_boundary_cm-1": {"q = (0, 0, 3/2)": [33, 33, 63, 146, 146, 179, 204, 219, 219, 293, 342, 343, 425, 425, 477, 477, 489, 490, 517, 520, 520, 526, 532, 532, 545, 565, 568, 568, 568, 568, 579, 579, 582, 602, 602, 622], "q = (1/2, 0, 1/2)": [75, 76, 116, 125, 134, 155, 177, 196, 210, 269, 291, 328, 441, 454, 464, 485, 488, 503, 504, 509, 522, 540, 546, 549, 552, 562, 572, 572, 575, 577, 590, 593, 607, 623, 628, 647], "q = (0, 1/2, 1)": [78, 83, 119, 132, 138, 165, 176, 196, 208, 270, 289, 330, 443, 449, 470, 491, 493, 497, 518, 525, 531, 532, 538, 546, 551, 552, 571, 572, 572, 574, 593, 597, 598, 611, 622, 639]}, "dispersion_cm-1": {"(ζ, 0, 0)": {"ζ = 0": [0, 0, 0, 138, 138, 180, 196, 219, 220, 292, 342, 345, 411, 411, 461, 464, 493, 517, 517, 523, 526, 531, 534, 540, 541, 567, 568, 568, 573, 575, 577, 583, 608, 609, 621, 633], "ζ = 3/4*": [51, 66, 104, 127, 136, 174, 179, 210, 224, 275, 318, 333, 437, 440, 474, 475, 484, 497, 507, 521, 528, 530, 549, 552, 555, 557, 560, 565, 569, 578, 582, 590, 606, 609, 614, 628], "ζ = 3/2": [78, 83, 119, 132, 138, 165, 176, 196, 208, 270, 289, 330, 443, 449, 470, 491, 493, 497, 518, 525, 531, 532, 538, 546, 551, 552, 571, 572, 572, 574, 593, 597, 598, 611, 622, 639]}, "(ζ, ζ, 0)": {"ζ = 0": [0, 0, 0, 138, 138, 180, 196, 219, 220, 292, 342, 345, 411, 411, 461, 464, 493, 517, 517, 523, 526, 531, 534, 540, 541, 567, 568, 568, 573, 575, 577, 583, 608, 609, 621, 633], "ζ = 1/3*": [78, 81, 97, 147, 151, 152, 170, 196, 232, 233, 310, 313, 445, 465, 467, 488, 492, 507, 512, 518, 525, 535, 543, 544, 556, 562, 563, 573, 578, 583, 584, 590, 606, 618, 619, 645], "ζ = 1/2": [78, 83, 119, 132, 138, 165, 176, 196, 208, 270, 289, 330, 443, 449, 470, 491, 493, 497, 518, 525, 531, 532, 538, 546, 551, 552, 571, 572, 572, 574, 593, 597, 598, 611, 622, 639]}, "(0, 0, ζ)": {"ζ = 0": [0, 0, 0, 138, 138, 180, 196, 219, 219, 292, 342, 343, 411, 411, 461, 464, 493, 494, 517, 517, 526, 526, 531, 534, 540, 567, 568, 573, 575, 575, 579, 583, 583, 608, 609, 622], "ζ = 3/4*": [-10, -10, 46, 142, 142, 179, 199, 218, 218, 293, 342, 343, 418, 418, 465, 470, 488, 489, 521, 521, 522, 526, 527, 528, 546, 570, 570, 571, 572, 572, 576, 576, 584, 610, 610, 622], "ζ = 3/2": [33, 33, 63, 146, 146, 179, 204, 219, 219, 293, 342, 343, 425, 425, 477, 477, 489, 490, 517, 520, 520, 526, 532, 532, 545, 565, 568, 568, 568, 568, 579, 579, 582, 602, 602, 622]}}, "density_of_states": {"bin_width_cm-1": 40, "percent_of_modes": [1, 3, 4, 6, 7, 4, 2, 3, 3, 0, 2, 8, 12, 17, 18, 9, 1]}, "mean_frequency_cm-1": 423, "mean_frequency_by_element_cm-1": {"Mn": 315, "Pt": 203, "O": 519}, "debye_temperature_of_the_mean_frequency_K": 811, "widest_gap_cm-1": 66, "branch_groups": [{"branches": 12, "range_cm-1": [0, 345], "kinetic_energy_percent": {"Pt": 67, "Mn": 19, "O": 14}}, {"branches": 24, "range_cm-1": [411, 648], "kinetic_energy_percent": {"O": 93}}], "zero_point_energy_meV_per_atom": 78.6, "vibrational_free_energy_meV_per_atom": {"50 K": 78, "100 K": 77, "200 K": 70, "298 K": 57, "600 K": -16, "1000 K": -167}, "vibrational_entropy_J_per_K_mol_atoms": {"50 K": 1.2, "100 K": 3.8, "200 K": 9.7, "298 K": 15.7, "600 K": 29.9, "1000 K": 41.9}, "isochoric_heat_capacity_J_per_K_mol_atoms": {"50 K": 2.2, "100 K": 5.4, "200 K": 12.5, "298 K": 17.4, "600 K": 22.6, "1000 K": 24.1}, "isochoric_specific_heat_at_298_K_J_per_g_K": 0.271, "mean_on_site_force_constant_N_per_m": {"Mn": 381, "Pt": 695, "O": 265}, "rms_displacement_along_one_axis_at_298_K_Å": null, "rms_displacement_along_one_axis_at_0_K_Å": null, "rms_displacement_by_axis_at_298_K_Å": null}, "structure": {"cell": {"a": 6.107, "c": 12.782}, "sites": [["Mn", "3a", 0, 0, 0], ["Pt", "9e", 0.5, 0, 0], ["O", "6c", 0, 0, 0.2579], ["O", "18h", 0.16, 0.84, 0.0729]], "relaxed_in": "r²SCAN+rVV10", "starting_structure": "a calculated one from the Alexandria database"}, "ground_state": {"method": "r²SCAN+rVV10", "program": "dft", "energy_above_hull_meV_per_atom": 108, "magnetic_order": "antiferromagnetic"}, "notes_on_the_results": {"notes": ["No mode is imaginary at the wavevectors that were calculated. Between them the interpolation dips to 16i cm⁻¹ in a few modes, which is probably its own error. Calculated directly at q = (0, 0, 3/5), where it gave 15i, the lowest mode is 20 cm⁻¹. The interpolation dips at q = (1/8, 1/8, 0) too, where there is no direct result.", "The zone's boundary is listed only where a wave doubles the cell. The softest mode there has 77% of its kinetic energy on Pt and 16% on O, and moves the atoms mostly perpendicular to c.", "The displacements are unsettled and may be far off, and the sums at 50 to 200 K are less sure than the rest, since they rest on the longest waves, which the interpolation makes too soft.", "The forces are those of its calculated antiferromagnetic order at 0 K.", "The dispersion's lines are in the reciprocal axes of the conventional cell, and run from Γ up to the wave that doubles the primitive cell. A point with * is interpolated, which is least sure for the lowest branches, and can make a real mode imaginary. At ζ = 0 the longitudinal modes have their shift for that direction. The moments make some equivalent directions unlike. Each line is only one of those, and its indices don't say which. Here the interpolation may well make the lowest modes too soft."]}, "run_times": {"this_property": ["r²SCAN+rVV10 single point, 113 runs (spin-polarised): from 21 s (24 atoms, 96 k-points) to 6.3 min (120 atoms, 25 k-points) on 16 vCPUs, summing to 2.7 h.", "PBEsol+U single point (24 atoms, 32 k-points, spin-polarised): 22 s on 4 vCPUs (AMD EPYC).", "PBEsol+U single point (24 atoms, 192 k-points, spin-polarised): 25 s on 16 vCPUs (AMD EPYC).", "PBEsol+U relaxation, 3 runs (24 atoms, spin-polarised): from 17 s (60 k-points, 2 steps) to 23 s (32 k-points, 9 steps) on 16 vCPUs (AMD EPYC), summing to 60 s.", "PBEsol+U single point with band energies, 3 runs (24 atoms, 147 k-points, spin-polarised): from 13 s (bands at 34 k-points) to 49 s (bands at 151 k-points) on 16 vCPUs (AMD EPYC), summing to 84 s.", "PBEsol+U DFPT permittivity and Born charges with their ground state (24 atoms, 75 k-points, further k-points of its own for the field's response, spin-polarised): 2.0 min on 16 vCPUs (AMD EPYC).", "phonopy, phonon spectrum and thermal properties from given force constants (12 atoms): 4 s on 4 vCPUs (AMD EPYC).", "phonopy, phonon density of states from given force constants (12 atoms): 3 s on 4 vCPUs (AMD EPYC).", "phonopy, phonon dispersion from given force constants (12 atoms): 1 s on 4 vCPUs (AMD EPYC).", "Together these used 44 vCPU-hours."]}}